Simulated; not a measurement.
{"material": "amorphous Fe₆₅B₂₂P₁₃", "nominal_atomic_percent": {"B": 22.0, "Fe": 65.0, "P": 13.0}, "how_its_cells_were_made": "The learned potential PET-OMat-S 1.0 cooled 4 melts of about 100 atoms (starting temperature 2300 to 2400 K) at 63 to 67 K/ps, with its pressure corrected to DFT's, to 45% of their starting temperature, and then to 300 K in a few ps. VASP, in r²SCAN at one k-point, with collinear spin from a ferromagnetic start, then relaxed each glass's atoms and volume at 0 K. So fast a quench leaves more disorder than a real glass has, and the composition may really crystallise or unmix.", "cell": "Number 1 of 4. One cell's values scatter about the glass's.", "atoms_in_the_cell": {"B": 21, "Fe": 63, "P": 13}, "structure": {"method": "A learned potential's quench, relaxed in r²SCAN by VASP.", "cubic_cell_side_angstrom": 10.006, "positions_angstrom": {"B": [[2.94, 7.16, 4.03], [0.39, 2.94, 6.95], [0.45, 9.67, 5.07], [5.13, 7.89, 5.81], [6.83, 2.15, 9.11], [3.56, 1.05, 8.04], [0.02, 3.03, 3.99], [9.09, 0.42, 4.0], [9.22, 0.79, 2.22], [3.84, 4.1, 8.61], [4.73, 7.63, 7.65], [7.71, 7.14, 6.75], [6.16, 3.1, 0.32], [9.42, 7.04, 6.76], [1.78, 8.87, 6.47], [10.0, 9.16, 9.19], [5.42, 4.13, 5.81], [8.65, 4.15, 3.5], [7.18, 4.33, 6.32], [4.62, 5.68, 8.24], [3.07, 8.01, 8.16]], "Fe": [[0.14, 6.17, 9.88], [1.6, 7.21, 2.58], [3.6, 4.67, 6.62], [5.91, 3.94, 7.96], [7.91, 0.23, 8.89], [0.01, 1.37, 8.27], [9.7, 9.3, 7.05], [8.61, 7.76, 8.61], [2.25, 2.85, 8.03], [8.42, 5.35, 7.69], [1.8, 1.01, 6.35], [1.7, 3.2, 5.26], [0.43, 2.72, 1.99], [6.22, 0.86, 0.84], [3.15, 0.84, 0.38], [1.14, 1.24, 3.72], [3.13, 7.15, 6.19], [9.0, 3.78, 5.56], [0.55, 0.28, 0.76], [4.6, 8.53, 3.88], [6.89, 3.65, 2.09], [2.7, 3.72, 0.44], [5.89, 6.08, 6.52], [2.47, 5.71, 8.66], [4.41, 3.2, 4.17], [4.93, 4.86, 0.35], [8.51, 9.09, 0.91], [5.84, 1.05, 7.69], [1.92, 9.83, 8.43], [7.28, 9.76, 3.0], [6.66, 2.41, 5.6], [4.6, 2.32, 9.25], [2.9, 4.79, 2.76], [8.48, 8.72, 5.1], [4.64, 2.73, 1.7], [4.58, 5.86, 4.49], [2.34, 9.14, 4.42], [0.45, 5.13, 3.68], [8.14, 2.76, 7.64], [4.21, 2.36, 6.49], [6.65, 7.35, 4.32], [3.92, 9.48, 6.61], [0.09, 3.96, 8.91], [8.51, 2.16, 0.49], [0.06, 9.11, 3.03], [7.61, 4.52, 9.78], [0.81, 5.16, 6.78], [4.0, 6.9, 2.18], [1.04, 7.51, 7.91], [0.77, 7.43, 5.2], [5.91, 0.03, 5.17], [8.14, 5.77, 2.38], [4.54, 9.41, 9.0], [6.54, 8.67, 7.17], [6.42, 6.62, 8.76], [9.53, 1.5, 5.65], [8.23, 2.14, 3.45], [6.46, 7.82, 1.85], [8.53, 6.02, 5.16], [4.24, 7.17, 9.8], [3.94, 0.61, 2.75], [6.75, 4.56, 4.29], [2.02, 8.2, 0.14]], "P": [[2.6, 2.58, 2.59], [7.76, 0.55, 6.57], [9.36, 4.39, 1.21], [2.04, 9.4, 2.13], [2.32, 5.97, 0.89], [6.04, 1.75, 3.32], [4.75, 9.02, 1.27], [7.84, 6.87, 0.44], [3.56, 0.95, 4.88], [1.21, 2.13, 9.96], [2.29, 5.41, 4.92], [9.36, 7.19, 3.33], [5.84, 5.66, 2.53]]}}, "density": {"method": "The volume that VASP's r²SCAN gave after the learned potential's quench.", "known_error": "Against 31 measured amorphous metals it was 3% high on average, and its root-mean-square error in a change was 9%.", "g_per_cm3": 6.87}}